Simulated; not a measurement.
{"series": "adsorption of a growth species, as the face changes (reaction: P₂(g) → P₂*; crystal: InAs; cover: none)", "what_changes": "the face", "about": "These values are gathered from the members' own records, and the series may have further members that aren't given here. A pair of members is compared in the methods that have both. The methods disagree on it if two put it in opposite orders, each by more than any stated margin, and it's otherwise too close to tell if one is within that margin. Signs are counted likewise. A percentage is null where the mean size is within the margin. Agreement between methods doesn't show that they're right.", "quantities": [{"quantity": "the adsorption energy, in eV", "methods_and_checks": ["Plane-wave PAW DFT on slabs in the DFT code, with no zero-point terms. A learned potential proposed the structures, r²SCAN+rVV10 converged them, and any other method is a single point on those. This sort of step hasn't been checked against measurements. Where 17 of our saddles' energies from the gas were set against experiments, mostly for small molecules on silicon and metals, r²SCAN+rVV10 was off by 0.38 eV on average (70% of their mean size), and too low in 16. On the same structures the error was 0.30 eV (55%) in rev-vdW-DF2, 0.28 eV (51%) in RPBE. RPBE has no dispersion term, so can put a state that dispersion binds, as it does a large adsorbed molecule, far too high. The methods' agreement is therefore also counted without it."], "members": [{"member": "(001)-β2(2×4)", "note": "Its own record lists a doubt. It opens a bond of the surface's as it binds.", "r²SCAN+rVV10": -1.53, "HSE06-D3(BJ)": -1.79, "rev-vdW-DF2": -1.21, "RPBE": -0.56}, {"member": "(110)", "r²SCAN+rVV10": -0.92, "HSE06-D3(BJ)": -1.13, "rev-vdW-DF2": -0.81, "RPBE": -0.29, "ωB97M-V": -0.48}, {"member": "(111)B-2×2", "note": "Its own record lists a doubt. It opens a bond of the surface's as it binds.", "r²SCAN+rVV10": -1.43, "HSE06-D3(BJ)": -1.74, "rev-vdW-DF2": -1.24, "RPBE": -0.74, "ωB97M-V": -1.15}], "agreement": {"margin": 0.03, "all methods but RPBE": {"on_each_member's_sign": {"agree": 3, "disagree": 0}, "on_each_pair's_order": {"agree": 2, "disagree": 0, "too_close_to_tell": 1}}, "all methods": {"on_each_member's_sign": {"agree": 3, "disagree": 0}, "on_each_pair's_order": {"agree": 2, "disagree": 1}}, "HSE06-D3(BJ) against r²SCAN+rVV10": {"on_each_member's_sign": {"agree": 3, "disagree": 0}, "on_each_pair's_order": {"agree": 3, "disagree": 0}, "mean_difference": -0.26, "mean_absolute_difference_as_percent_of_the_mean_size": 20.1, "mean_absolute_difference_in_changes_between_members_as_percent_of_their_mean_size": 16.4}, "rev-vdW-DF2 against r²SCAN+rVV10": {"on_each_member's_sign": {"agree": 3, "disagree": 0}, "on_each_pair's_order": {"agree": 2, "disagree": 0, "too_close_to_tell": 1}, "mean_difference": 0.207, "mean_absolute_difference_as_percent_of_the_mean_size": 16.0, "mean_absolute_difference_in_changes_between_members_as_percent_of_their_mean_size": 34.4}, "ωB97M-V against r²SCAN+rVV10": {"on_each_member's_sign": {"agree": 2, "disagree": 0}, "on_each_pair's_order": {"agree": 1, "disagree": 0}, "mean_difference": 0.36, "mean_absolute_difference_as_percent_of_the_mean_size": 30.6, "mean_absolute_difference_in_changes_between_members_as_percent_of_their_mean_size": 31.4}, "RPBE against r²SCAN+rVV10": {"on_each_member's_sign": {"agree": 3, "disagree": 0}, "on_each_pair's_order": {"agree": 2, "disagree": 1}, "mean_difference": 0.763, "mean_absolute_difference_as_percent_of_the_mean_size": 59.0, "mean_absolute_difference_in_changes_between_members_as_percent_of_their_mean_size": 55.7}}}]}